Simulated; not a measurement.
{"formula": "GaPO4", "space_group": "P3_121", "property": "surface energy and band edges", "of": {"face": "(1 0 -1 0)", "termination": "O, with half a plane of O at 1.16 Å, P (out of GaP) at 1.37 Å, Ga (out of GaP) at 1.74 Å, half a plane of O at 1.95 Å, O at 2.32 Å, O at 2.51 Å and O at 3.30 Å beneath it as cut"}, "method": {"name": "r²SCAN on a slab", "program": "dft"}, "notes": ["The cut isn't flat, but goes round some atoms.", "The cut breaks 7.4 Ga–O (1.83 Å) bonds per nm², for the two new faces together.", "The slab is bare and stoichiometric. A learned potential (PET-OMat) chose its cut and starting positions, from which r²SCAN relaxed it, with its middle held.", "The remaining notes are on the crystal's structure and ground state.", "The gap in r²SCAN is typically 20 to 30% too narrow, by our tests."], "caution": "Some of these results are doubtful; see the notes after them.", "values": {"surface_energy_J_per_m2": null, "ionisation_energy_eV": null, "electron_affinity_eV": null}, "structure": {"cell": {"a": 4.904, "c": 11.082}, "sites": [["Ga", "3a", 0.4561, 0, "1/3"], ["P", "3b", 0.4559, 0, "5/6"], ["O", "6c", 0.0886, 0.6808, 0.2746], ["O", "6c", 0.1343, 0.7259, 0.7951]], "relaxed_in": "r²SCAN", "starting_structure": "a measured one from the Crystallography Open Database", "slab": {"atoms": 54, "thickness_A": 12.7, "surface_cell": {"a": 4.9, "b": 11.08, "gamma": 90.0}}}, "ground_state": {"method": "r²SCAN", "program": "dft", "energy_above_hull_meV_per_atom": 0, "magnetic_order": "none"}, "notes_on_the_results": {"notes": ["More than 3.5 Å below the face, neighbouring atoms move 1.0 Å against each other as the slab relaxes, so it may no longer be a piece of this crystal. So its figures are unreliable, and none is given as a value."], "on_the_method": {"known_error": "None applies, since it gives no value."}}, "run_times": {"this_property": ["The learned potential PET-OMat, first guess at the structure, which DFT may not use (18 atoms): 11 s on 4 vCPUs (AMD EPYC).", "The learned potential PET-OMat, screening and relaxations of candidate slabs, 4 runs: from 2.5 min (at most 128 atoms, 1 face) to 7.7 min (at most 128 atoms, 12 faces) on 16 vCPUs (Intel Xeon), summing to 19 min.", "r²SCAN relaxation in a fixed cell, 5 runs (cell with vacuum): from 78 s (108 atoms, 4 k-points, 7 steps) to 3.4 min (180 atoms, 4 k-points, 8 steps) on 16 vCPUs, summing to 11 min.", "r²SCAN single point, 11 runs: from 12 s (36 atoms, 42 k-points) to 16 min (180 atoms, 30 k-points, cell with vacuum) on 16 vCPUs (AMD EPYC), summing to 27 min.", "r²SCAN single point, 2 runs (18 atoms): 19 s (60 k-points) and 24 s (80 k-points) on 4 vCPUs (AMD EPYC).", "r²SCAN single point with band energies, 2 runs (cell with vacuum): 2.4 min (108 atoms, 10 k-points, bands at 18 k-points) and 5.0 min (180 atoms, 6 k-points, bands at 14 k-points) on 16 vCPUs (AMD EPYC).", "r²SCAN single point with band energies (18 atoms, 36 k-points, bands at 1 k-point): 10 s on 4 vCPUs (AMD EPYC).", "HSE06 single point with band energies (18 atoms, 36 k-points, bands at 1 k-point): 24 s on 16 vCPUs (AMD EPYC).", "HSE06 single point, 2 runs (cell with vacuum): 32 min (108 atoms, 2 k-points) and 34 min (72 atoms, 3 k-points) on 16 vCPUs (AMD EPYC).", "Together these used 35 vCPU-hours.", "These runs were for 3 cuts of its faces together."]}}